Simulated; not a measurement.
{"formula": "Ag3SbF8", "space_group": "C222", "property": "refractive index and optical absorption", "method": {"name": "r²SCAN+rVV10 by independent particles, moved to HSE06's gap, without excitons, local fields, phonons or spin–orbit coupling", "program": "dft", "known_error": "In our tests on 54 crystals with direct gaps over 1.2 eV, it missed the refractive index measured below the gap by 3% on average, while Abbe numbers were about a quarter too high, and absorption near the edge was often only half the measured."}, "notes": ["If p, d or f levels of Sb form a band edge, spin–orbit coupling mixes them, which can brighten a weak or forbidden transition, though not one that parity forbids, and can shrink the spread between polarisations.", "The onsets share the error of HSE06's gap. In our tests on 80 compounds of Cu or Ag, HSE06 missed the measured gap by 0.35 eV on average, and was usually too narrow.", "The remaining notes are on the crystal's structure and ground state.", "r²SCAN+rVV10 puts Cu's and Ag's filled d levels too high, so such a compound's gap is typically 1 to 2 eV too narrow, and can close."], "caution": "The crystal's structure or ground state is in some doubt; see the notes after the results.", "structure": {"cell": {"a": 5.706, "b": 7.759, "c": 8.963}, "sites": [["Ag", "2a", 0, 0, 0], ["Ag", "4k", 0.25, 0.25, 0.8007], ["Sb", "2d", 0, 0, 0.5], ["F", "4g", 0, 0.2712, 0], ["F", "4h", 0, 0.2425, 0.5], ["F", "8l", 0.2308, -0.0045, 0.6535]], "relaxed_in": "r²SCAN+rVV10", "starting_structure": "a calculated one from the Alexandria database"}, "values": {"refractive_index_at_long_wavelengths": 1.6, "electronic_permittivity": 2.54, "refractive_index_at_589_nm": 1.62, "refractive_index_at_589_nm_by_polarisation": {"along a": 1.61, "along b": 1.61, "along c": 1.65}, "birefringence_at_long_wavelengths": 0.04, "birefringence_at_589_nm": 0.04, "abbe_number": 26, "onset_of_direct_absorption_at_1_per_μm_eV": 3.33, "onset_above_band_gap_eV": 0.37, "onset_of_direct_absorption_at_10_per_μm_eV": 5.21, "direct_absorption_at_589_nm_per_μm": 0, "efficiency_of_an_ideal_solar_cell_0.5_μm_thick_by_direct_absorption_percent": 2.9}, "ground_state": {"method": "r²SCAN+rVV10", "program": "dft", "energy_above_hull_meV_per_atom": 129, "magnetic_order": "none"}, "notes_on_the_results": {"notes": ["Every transition is moved up by 1.38 eV, which makes the least direct gap 2.96 eV, as in HSE06. That is also its band gap.", "The transition across r²SCAN+rVV10's least direct gap, at Γ, is weak: its Kane energy 2|p|²/m is 0.06 eV, as a mean over polarisations (0.18 along a, 0.00 along b and 0.00 along c). No transition at that point up to 3.0 eV higher has a mean Kane energy of 1 eV.", "Direct absorption that is under 1 per μm, but can still matter in a thick piece, begins at the least direct gap of 2.96 eV.", "Some polarisation reaches 1 per μm at 3.01 eV, and at 3.75 eV all of them do, a spread of 0.74 eV. By axis, it is first reached at 3.01 eV along a, 3.75 eV along b and 3.48 eV along c.", "Up to 10 eV, the mean ε₂, smoothed by 0.1 eV, has peaks of 0.62 at 5.1 eV and 1.9 at 8.9 eV.", "Sunlight (AM1.5G) offers 2.1 mA/cm² above the band gap of 2.96 eV, of which a film 500 nm thick on a mirror, with no reflection at its front, absorbs 1.2. With only the radiative loss of a perfect absorber with that gap, a film's efficiency would be 2.9%.", "Spin–orbit coupling, which is left out, narrows the band gap by 0.06 eV, but hardly changes the least direct one.", "The remaining notes are on the crystal's structure and ground state.", "The crystal's relaxation moved far from the starting structure.", "The crystal's strongest bonds, judged by their lengths, formed layers before its relaxation, and now form a three-dimensional network."]}, "run_times": {"this_property": ["HSE06 single point with band energies (12 atoms, 63 k-points, bands at 7 k-points): 25 s on 16 vCPUs (AMD EPYC).", "r²SCAN+rVV10 single point with independent-particle optics (12 atoms, 96 k-points, 48-point k-mesh for the optics, 105 bands, k·p interpolation between the k-points): 49 s on 4 vCPUs (AMD EPYC).", "r²SCAN+rVV10 single point with independent-particle optics (12 atoms, 96 k-points, 1 k-point for the optics, 19 empty bands): 32 s on 4 vCPUs (AMD EPYC).", "Together these used 12 vCPU-minutes."]}}